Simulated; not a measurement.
{"formula": "AgGeSbO5", "space_group": "C2/c", "property": "point defect", "of": {"defect": "V on Sb's site"}, "method": {"name": "DD-RSH-CAM supercell at one k-point, with the atoms held where r²SCAN left them after a search in PBEsol, and corrected for its size", "program": "Our DFT code for the hybrid's energies, with VASP 6.6.1 for the search and the defect's orbitals, our DFT code for the band gap and the permittivities, and pydefect 0.10.1 for the correction", "known_error": "Only four levels of V to Ni in semiconductors were checked, which were 0.5 eV from measured ones on average and up to 1.2. Those checks against measurement, and any on this hybrid's levels in the notes, took its energies from VASP, and weren't repeated with our DFT code's, which are used here."}, "notes": ["Charges from +2 to −2 were calculated, in a supercell of 80 atoms whose images lie 10.3 Å apart. There, at one mean-value k-point, away from Γ, VASP relaxed 24 defect structures with PBEsol, and then, with r²SCAN, the best at each charge that the defect held. A relaxation stops, often at its first step in the second functional, once it is predicted to gain under 4 meV more in the first or 8 meV in the second, and that gain is counted. One that runs out of steps may have up to 50 meV left. The size correction (after Kumagai and Oba) uses a static permittivity of 9.2 to 12.0 by axis.", "An electron that might trap itself beside it wasn't sought. Only the nearest neighbours are listed, so longer bonds may be left out.", "In our tests on nine oxides of Zn, Cd or main-group metals, DD-RSH-CAM's gap was always wider than the measured one, by 0.7 eV on average. So this gap may be too wide, and levels may lie nearer one edge or both than is given.", "The remaining notes are on the crystal's structure and ground state.", "r²SCAN puts Cu's and Ag's filled d levels too high, so such a compound's gap is typically 0.8 to 1.5 eV too narrow, and can close."], "caution": "Some of these results are doubtful; see the notes after them.", "values": {"host_band_gap_eV": 3.74, "stable_charges": null, "transition_levels": [{"charges": "+1/0", "above_valence_band_eV": null, "below_conduction_band_eV": null}, {"charges": "0/-1", "above_valence_band_eV": 1.41, "below_conduction_band_eV": 2.33}]}, "structure": {"cell": {"a": 6.84, "b": 8.999, "c": 7.301, "beta": 115.1}, "sites": [["Ag", "4e", 0, 0.3361, 0.25], ["Ge", "4e", 0, 0.6876, 0.25], ["Sb", "4a", 0, 0, 0], ["O", "4e", 0, 0.0754, 0.25], ["O", "8f", 0.1061, 0.2003, 0.6164], ["O", "8f", 0.1964, 0.4319, 0.9195]], "relaxed_in": "r²SCAN", "starting_structure": "a calculated one from the Alexandria database"}, "ground_state": {"method": "r²SCAN", "program": "our DFT code", "energy_above_hull_meV_per_atom": 17, "magnetic_order": "none"}, "notes_on_the_results": {"notes": ["VASP then ran DD-RSH-CAM on six of the defect's structures and on the perfect cell, with the atoms held. Those are the states that were stable in r²SCAN or might become so, with any other spin that lay lowest in PBEsol but that neither of the two could hold, and the hybrid hasn't tested any other charge. The valence-band top is the perfect cell's highest level, moved by r²SCAN's step from its k-point to the true top, and the gap of 3.7 eV is DD-RSH-CAM's by our DFT code. These values leave out spin–orbit coupling, which narrows the ground state's gap by 0.05 eV. DD-RSH-CAM's share of exact exchange falls from 100% at short range to 25% at long range, which is the inverse of the crystal's electronic permittivity, and is half way between at 0.3 Å. Our DFT code then ran each of VASP's DD-RSH-CAM supercells again, with its own PAW files, starting from VASP's spins, and sought no other spin. The hybrid's energies and forces, the potentials for its size corrections and the perfect cell's levels are all our DFT code's. VASP's runs give only the shapes and heights of the defect's orbitals, which decide whether a state counts, and the atoms' shares of the spin.", "The study in r²SCAN has these doubts. A hole traps itself beside it by 0.46 eV, and in the perfect crystal by 0.65 eV, so the defect hardly binds it, and the energy and levels at a charge of +1 aren't counted. The hybrid ran only on its structures, so a level beside a charge of +1 isn't settled here either.", "As the Fermi level rises through the gap, the defect's charge seems to go from +1 to 0, then −1. (+1/0) isn't settled, and came out 1.11 eV above the valence-band top and 2.63 eV below the conduction-band bottom. (0/−1) lies 1.41 eV above the valence-band top and 2.33 eV below the conduction-band bottom.", "Counting from the valence-band top, the study from r²SCAN's energies, in HSE06's gap of 2.1 eV, has (+1/0) at 0.46 eV; (0/−1) at 1.77 eV. That puts (+1/0) 1.64 eV and (0/−1) 0.34 eV below HSE06's conduction-band bottom. That study's energy at a charge of +1 isn't plain r²SCAN's, whose self-interaction tends to spread a carrier. The trapped hole's energy is taken from its orbital, as calculated in the same structure without that carrier. Not all of that study's levels are settled. That study's figures are by VASP.", "At a charge of 0, it has 6 O at 1.84 to 1.92 Å, where Sb had 6 O at 1.95 to 2.00 Å. At a charge of −1, with one unpaired electron and 90% of the atoms' spin on one V, it has 6 O at 1.86 to 1.99 Å, where Sb had 6 O at 1.95 to 2.00 Å. At a charge of +1, with one unpaired electron and 77% of the atoms' spin on one Ag and one O, it has 6 O at 1.74 to 2.03 Å, where Sb had 6 O at 1.95 to 2.00 Å.", "At a charge of +2, DD-RSH-CAM leaves a force of 2.7 eV/Å, net of any in the perfect cell, on an atom of a localised state that misses being stable by 0.26 eV, so that state might gain up to some tenths of an eV by relaxing. With self-interaction taken out, the study in r²SCAN traps a hole 0.46 eV from the valence-band top, at a charge of +1. Methods can differ by half an eV or more on such a carrier, even on one structure.", "Where V has a partly filled d or f shell, its levels are less sure, since its structures and spins come from semilocal functionals, and a hybrid too can misplace such a shell. At a charge of +2 a state with two unpaired electrons lay lowest in PBEsol, but had some of its charge in a band. So the one that was kept, with no unpaired electrons, may be an excited state, and that charge more stable than it seems. Not every starting structure settled in the search for a distortion that traps a hole at a charge of 0, so a lower state at a charge of +1 may have been missed.", "These further numbers aren't settled. Another state at a charge of +2 isn't counted, since a carrier is held only weakly or loosely, and a distortion that wasn't calculated might trap it. If it is counted, then by DD-RSH-CAM's own states, at +2, +1, 0 and −1, the uncounted state at a charge of +2 misses being stable by 0.12 eV."]}, "run_times": {"this_property": ["Our DFT code, r²SCAN DFPT permittivity and Born charges with their ground state (16 atoms, 120 k-points, further k-points of its own for the field's response): 89 s on 16 vCPUs (AMD EPYC).", "Our DFT code, RPA@r²SCAN dielectric matrix at one q-point with its ground state (16 atoms, 3 k-points, 849 empty bands, 150 eV screening cutoff): 10 s on 16 vCPUs (AMD EPYC).", "Our DFT code, DD-RSH-CAM single point (16 atoms, 84 k-points): 83 s on 16 vCPUs (AMD EPYC).", "Our DFT code, DD-RSH-CAM's screened stand-in single point with band energies (16 atoms, 84 k-points, bands at 2 k-points): 2.1 min on 16 vCPUs (AMD EPYC).", "Our DFT code, r²SCAN single point (16 atoms, 48 k-points): 9 s on 4 vCPUs (Intel Xeon).", "Our DFT code, HSE06 single point with band energies (16 atoms, 84 k-points, bands at 2 k-points): 87 s on 16 vCPUs (AMD EPYC).", "Our DFT code, r²SCAN single point with band energies (16 atoms, 100 k-points, bands at 4 k-points): 13 s on 4 vCPUs (Intel Xeon).", "Our DFT code, r²SCAN DFPT Γ-point phonons, permittivity and Born charges with their ground state (16 atoms, 120 k-points, further k-points of its own for the field's response): 1.9 min on 16 vCPUs (AMD EPYC).", "pydefect, finite-size charge corrections, 33 runs: 2 to 4 s each on 4 vCPUs, summing to 79 s.", "pydefect, finite-size charge corrections, 5 runs: 2 to 4 s each on 16 vCPUs (AMD EPYC), summing to 13 s.", "Our DFT code, DD-RSH-CAM single point of a supercell, 7 runs (80 atoms, 1 k-point): from 3.7 min to 22 min (spin-polarised) on 4 vCPUs (Intel Xeon), summing to 78 min.", "Its runs, timed or not, include those on the perfect crystal, and the semilocal search for the defect's structures."]}}